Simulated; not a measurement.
{"material": "amorphous Ti₀.₉Si₀.₁O₂ on monolayer WSe₂", "family": "amorphous insulators on monolayer channels", "design": {"channel": "WSe2", "host": "Ti", "guest": "Si", "share": 0.1, "nitrogen": 0}, "what": "one cell of amorphous Ti₀.₉Si₀.₁O₂", "formula": "Ti32O72Si4", "method": "Quenched from the melt with the learned potential PET-MAD, which also gave the vibrations, and relaxed with its cell in r²SCAN (our DFT code). The gap with vibrations is from one snapshot, so its difference from the gap at rest is noisy. A gap is at Γ. It passes over one filled level for every 20 anions, and up to as many empty ones that are spread over fewer than ten atoms. The number of empty levels that are passed over is 3 in r²SCAN, 1 in HSE06, and in dielectric-dependent PBE0 1 at rest and 1 in the snapshot. So those four gaps may not all end on the same level. With 1 empty level passed over in each, and the same filled ones, the gaps would be 3.59, 4.83, 5.58 and 5.30 eV. Our DFT code is version 0.2.0, and VASP is version 6.6.1, in our patched build r10. PET-MAD gives forces in two ways, as the gradient of its energy and by a quicker direct prediction, which needn't agree with it. This cell was quenched with the gradient, and the glasses in the method's own check against measurements with the direct forces. The optical permittivity is from r²SCAN in VASP.", "check_against_measurements": {"summary": "This method failed its check, against 20 barriers for holes by photoemission on MoS₂ and WS₂ of one or more layers. A change of insulator was 1.31 eV off (root mean square), where 0.5 was allowed and predicting no change gives 1.28. The values were 1.0 eV off, and the worst, one each of TiO₂ and ZnO, 2.5 eV. Three changes of channel on silica were 0.95 eV off, against 0.57. Six conduction edges by internal photoemission were from 0.4 eV too low to 1.4 eV too high. These figures are from before hydrogen was tethered to the anions in the melt. The channel's gap, which the barrier for electrons subtracts, is unchecked, as are the density, the permittivity and the bonds.", "properties": {}}, "caveats": ["By our own rule, a cell is partly crystallised if its cations' strongest Bragg peak is over half a perfect crystal's. Glassy ones have 0.15 to 0.4 of it, and some lie between.", "The hybrid's gaps of these glasses can miss those of real films by about 2 eV either way. Silica's is 9.9 eV against a measured 8.9 (Afanas'ev and Stesmans, 2000)."], "quench_ps": 13.8, "partly_crystallised": false, "density_g_cm3": 2.962, "optical_permittivity_zz": 4.038, "gap_ev": {"r2scan": 3.729, "hse06": 4.833, "dielectric_dependent_pbe0": 5.578, "dielectric_dependent_pbe0_with_vibrations": 5.301}, "cations": {"Si": {"anions_around": 4.0, "median_bond_angstrom": 1.627}, "Ti": {"anions_around": 4.969, "median_bond_angstrom": 1.879}}, "largest_force_left_ev_angstrom": 0.059, "structure_from_learned_potential": {"lattice_angstrom": [[11.589, 0.0, 0.0], [0.0, 11.589, 0.0], [0.0, 0.0, 11.589]], "sites_fractional": [["Ti", 0.6203, 0.8958, 0.717], ["O", 0.2134, 0.3941, 0.8395], ["O", 0.8203, 0.4118, 0.0505], ["Ti", 0.8088, 0.842, 0.4689], ["Ti", 0.0768, 0.6328, 0.0054], ["Ti", 0.2233, 0.096, 0.9816], ["O", 0.6857, 0.8065, 0.571], ["Ti", 0.948, 0.4435, 0.1316], ["Ti", 0.4221, 0.0613, 0.1848], ["O", 0.0444, 0.4482, 0.002], ["Ti", 0.9094, 0.3212, 0.3677], ["O", 0.3534, 0.4885, 0.5804], ["O", 0.6439, 0.7704, 0.8071], ["Ti", 0.6834, 0.4777, 0.0792], ["Ti", 0.0309, 0.1539, 0.1814], ["Ti", 0.4252, 0.0374, 0.5179], ["Ti", 0.6935, 0.473, 0.329], ["O", 0.1411, 0.2305, 0.6235], ["Ti", 0.7897, 0.3013, 0.7411], ["O", 0.9765, 0.6081, 0.1436], ["O", 0.0567, 0.7787, 0.9985], ["O", 0.3665, 0.2826, 0.9965], ["O", 0.0468, 0.0181, 0.4845], ["Ti", 0.0626, 0.4314, 0.8338], ["O", 0.719, 0.5778, 0.2045], ["O", 0.6182, 0.3886, 0.1992], ["Si", 0.3203, 0.6541, 0.8865], ["O", 0.3516, 0.7899, 0.8972], ["O", 0.0929, 0.4679, 0.6638], ["O", 0.519, 0.9662, 0.8245], ["O", 0.5787, 0.5412, 0.6745], ["O", 0.4638, 0.3576, 0.7863], ["O", 0.7374, 0.3128, 0.3958], ["O", 0.8493, 0.7374, 0.3531], ["Ti", 0.0319, 0.9124, 0.6514], ["O", 0.5349, 0.9561, 0.1966], ["O", 0.5226, 0.5279, 0.3552], ["O", 0.3132, 0.0358, 0.2829], ["O", 0.9998, 0.318, 0.2141], ["Ti", 0.5011, 0.5156, 0.5326], ["O", 0.4914, 0.6873, 0.1919], ["O", 0.934, 0.1582, 0.3298], ["O", 0.8024, 0.1864, 0.8504], ["O", 0.3996, 0.4722, 0.1718], ["Ti", 0.0199, 0.3238, 0.601], ["O", 0.3894, 0.1128, 0.6528], ["O", 0.859, 0.454, 0.293], ["O", 0.1607, 0.1869, 0.0869], ["O", 0.7403, 0.9887, 0.7222], ["Si", 0.9289, 0.0884, 0.4541], ["O", 0.1194, 0.989, 0.9697], ["O", 0.6905, 0.2293, 0.6408], ["Si", 0.9243, 0.689, 0.7962], ["O", 0.5603, 0.8269, 0.0155], ["O", 0.3172, 0.6311, 0.3188], ["Ti", 0.1802, 0.9899, 0.3722], ["O", 0.8463, 0.6332, 0.6941], ["O", 0.9984, 0.7996, 0.7574], ["O", 0.255, 0.636, 0.7641], ["O", 0.9672, 0.3238, 0.7748], ["O", 0.6309, 0.8156, 0.3495], ["O", 0.1832, 0.9531, 0.6729], ["Ti", 0.63, 0.2446, 0.498], ["O", 0.0205, 0.5947, 0.8468], ["O", 0.4577, 0.6809, 0.507], ["O", 0.5365, 0.122, 0.4512], ["O", 0.7345, 0.7776, 0.1188], ["O", 0.5682, 0.3947, 0.989], ["Ti", 0.2243, 0.5594, 0.6346], ["Ti", 0.4708, 0.3447, 0.1122], ["Ti", 0.7482, 0.5247, 0.6377], ["Ti", 0.6951, 0.7377, 0.9509], ["O", 0.3647, 0.0196, 0.0312], ["O", 0.9353, 0.8309, 0.5489], ["Ti", 0.2321, 0.1015, 0.6547], ["Ti", 0.2993, 0.7428, 0.4279], ["O", 0.8616, 0.9365, 0.9363], ["Ti", 0.591, 0.8092, 0.1919], ["O", 0.9702, 0.0367, 0.7224], ["Ti", 0.8475, 0.042, 0.8196], ["O", 0.0248, 0.3798, 0.4529], ["O", 0.2065, 0.6767, 0.5358], ["O", 0.6973, 0.5371, 0.4841], ["Ti", 0.9811, 0.9282, 0.0362], ["O", 0.5329, 0.3604, 0.5112], ["O", 0.9419, 0.8515, 0.1705], ["Ti", 0.3322, 0.2954, 0.8495], ["O", 0.2657, 0.0685, 0.4927], ["O", 0.4686, 0.2102, 0.19], ["O", 0.5128, 0.9244, 0.5995], ["O", 0.2521, 0.1531, 0.8295], ["O", 0.8455, 0.7084, 0.9099], ["O", 0.4347, 0.5736, 0.8814], ["O", 0.9147, 0.2044, 0.5351], ["Ti", 0.5492, 0.4763, 0.8364], ["O", 0.9423, 0.0831, 0.0838], ["O", 0.819, 0.0016, 0.449], ["O", 0.845, 0.4038, 0.6157], ["Ti", 0.5436, 0.8076, 0.4818], ["Ti", 0.4476, 0.903, 0.9419], ["Si", 0.4319, 0.5781, 0.2582], ["O", 0.4031, 0.8789, 0.4313], ["O", 0.2327, 0.6169, 0.9899], ["O", 0.6496, 0.5909, 0.9642], ["O", 0.7138, 0.4287, 0.7897], ["O", 0.0951, 0.0296, 0.2508], ["O", 0.1862, 0.8364, 0.372], ["Ti", 0.8655, 0.7227, 0.2032]]}, "structure_after_r2scan": {"lattice_angstrom": [[11.788, -0.142, 0.259], [-0.142, 11.746, -0.34], [0.259, -0.34, 11.338]], "sites_fractional": [["Ti", 0.6237, 0.896, 0.7177], ["O", 0.2189, 0.3924, 0.842], ["O", 0.8229, 0.4084, 0.0444], ["Ti", 0.8219, 0.8505, 0.4783], ["Ti", 0.0789, 0.6412, 0.0175], ["Ti", 0.2068, 0.0908, 0.9754], ["O", 0.6866, 0.8153, 0.5593], ["Ti", 0.9422, 0.4453, 0.1323], ["Ti", 0.4082, 0.0617, 0.1699], ["O", 0.0473, 0.4495, 0.0079], ["Ti", 0.9041, 0.3373, 0.3716], ["O", 0.3618, 0.5003, 0.5761], ["O", 0.6707, 0.7719, 0.7917], ["Ti", 0.6872, 0.4744, 0.0682], ["Ti", 0.0227, 0.1525, 0.1939], ["Ti", 0.4269, 0.0394, 0.5247], ["Ti", 0.6941, 0.4738, 0.3256], ["O", 0.1516, 0.2367, 0.6204], ["Ti", 0.7963, 0.2857, 0.7035], ["O", 0.9662, 0.6127, 0.1457], ["O", 0.0654, 0.7839, 0.0117], ["O", 0.3662, 0.2859, 0.9961], ["O", 0.0518, 0.0327, 0.493], ["Ti", 0.0727, 0.4371, 0.8384], ["O", 0.7256, 0.5757, 0.1975], ["O", 0.6193, 0.3912, 0.1942], ["Si", 0.3255, 0.6487, 0.9055], ["O", 0.3496, 0.7854, 0.9244], ["O", 0.1111, 0.4719, 0.663], ["O", 0.5225, 0.9492, 0.84], ["O", 0.5845, 0.5439, 0.6834], ["O", 0.4618, 0.3575, 0.7815], ["O", 0.7339, 0.3159, 0.3807], ["O", 0.8306, 0.7458, 0.3527], ["Ti", 0.0384, 0.904, 0.6632], ["O", 0.4959, 0.9343, 0.1421], ["O", 0.5303, 0.5353, 0.3564], ["O", 0.3045, 0.0366, 0.2767], ["O", 0.9786, 0.3162, 0.2116], ["Ti", 0.5134, 0.5269, 0.5365], ["O", 0.4952, 0.6601, 0.1739], ["O", 0.9339, 0.1704, 0.3555], ["O", 0.8057, 0.1965, 0.8309], ["O", 0.3964, 0.4542, 0.1897], ["Ti", 0.0379, 0.3307, 0.6035], ["O", 0.384, 0.1226, 0.6601], ["O", 0.8622, 0.4684, 0.3025], ["O", 0.1484, 0.1836, 0.0904], ["O", 0.7381, 0.9944, 0.721], ["Si", 0.9338, 0.099, 0.4766], ["O", 0.0984, 0.989, 0.9548], ["O", 0.6859, 0.2195, 0.6136], ["Si", 0.9348, 0.6829, 0.8048], ["O", 0.5591, 0.7914, 0.995], ["O", 0.33, 0.6365, 0.3294], ["Ti", 0.1746, 0.9933, 0.374], ["O", 0.859, 0.6195, 0.7036], ["O", 0.0095, 0.7914, 0.7639], ["O", 0.2661, 0.6307, 0.7791], ["O", 0.9721, 0.3425, 0.7692], ["O", 0.6009, 0.8253, 0.327], ["O", 0.1848, 0.9561, 0.6721], ["Ti", 0.6194, 0.2475, 0.4787], ["O", 0.028, 0.5963, 0.8563], ["O", 0.4805, 0.6873, 0.5253], ["O", 0.5257, 0.1218, 0.4378], ["O", 0.7216, 0.7708, 0.1117], ["O", 0.5693, 0.3917, 0.9839], ["Ti", 0.2371, 0.5697, 0.6368], ["Ti", 0.4734, 0.3391, 0.11], ["Ti", 0.7556, 0.5164, 0.6391], ["Ti", 0.6998, 0.7279, 0.9368], ["O", 0.3453, 0.0257, 0.0214], ["O", 0.9459, 0.8297, 0.5524], ["Ti", 0.2271, 0.1056, 0.6535], ["Ti", 0.2886, 0.7563, 0.4298], ["O", 0.8472, 0.9449, 0.9369], ["Ti", 0.5741, 0.7948, 0.1704], ["O", 0.9711, 0.027, 0.734], ["Ti", 0.8422, 0.0484, 0.8218], ["O", 0.0323, 0.3678, 0.4493], ["O", 0.2141, 0.694, 0.5536], ["O", 0.6962, 0.5358, 0.4863], ["Ti", 0.9653, 0.9254, 0.0312], ["O", 0.5347, 0.3663, 0.5058], ["O", 0.9191, 0.8513, 0.1652], ["Ti", 0.3317, 0.2936, 0.8478], ["O", 0.2723, 0.0654, 0.4924], ["O", 0.4752, 0.2024, 0.1769], ["O", 0.5224, 0.9382, 0.6], ["O", 0.2375, 0.1568, 0.83], ["O", 0.8578, 0.7149, 0.923], ["O", 0.4388, 0.5724, 0.8952], ["O", 0.9187, 0.2, 0.5828], ["Ti", 0.5496, 0.4752, 0.8339], ["O", 0.9335, 0.0742, 0.1012], ["O", 0.8301, 0.0058, 0.4643], ["O", 0.8497, 0.4025, 0.5849], ["Ti", 0.5441, 0.8151, 0.479], ["Ti", 0.4501, 0.8954, 0.9655], ["Si", 0.4362, 0.5701, 0.2631], ["O", 0.3954, 0.8766, 0.4449], ["O", 0.232, 0.6131, 0.0075], ["O", 0.6654, 0.5767, 0.9433], ["O", 0.7166, 0.4131, 0.7636], ["O", 0.0886, 0.0333, 0.2586], ["O", 0.1798, 0.8392, 0.3708], ["Ti", 0.8476, 0.7214, 0.1978]]}, "run_times": ["r²SCAN and HSE06 on the channel in our DFT code, 2 runs (3 to 12 atoms): 24 to 45 s each on 16 vCPUs (AMD EPYC, Intel Xeon).", "melt and quench of the film with PET-MAD, 16 runs (135 atoms): 866 to 2,298 s each on 4 vCPUs (AMD EPYC, Intel Xeon).", "relaxation of the sheet on the film with PET-MAD and D3, 16 runs (171 atoms): 312 to 675 s each on 4 vCPUs (AMD EPYC, Intel Xeon).", "r²SCAN+rVV10 relaxation of the stack in our DFT code, 16 runs (171 atoms): 94 to 310 s each on 16 vCPUs (AMD EPYC, Intel Xeon).", "melt, quench and vibrations of the glass with PET-MAD, on its energy's gradient, 6 runs (108 atoms): 4,303 to 5,772 s each on 4 vCPUs (AMD EPYC).", "r²SCAN relaxation of the glass in our DFT code, 6 runs (108 atoms): 199 to 371 s each on 16 vCPUs (AMD EPYC, Intel Xeon).", "levels of the glass in our DFT code, once with HSE06 and twice with dielectric-dependent PBE0, 6 runs (108 atoms): 349 to 1,099 s each on 16 vCPUs (AMD EPYC, Intel Xeon)."]}